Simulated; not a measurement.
{"series": "Ions by the loss of H from YH2X, in the gas", "what_changes": "the ligand X", "about": "These values are gathered from the members' own records, and the series may have further members that aren't given here. A pair of members is compared in the methods that have both. The methods disagree on it if two put it in opposite orders, each by more than any stated margin, and it's otherwise too close to tell if one is within that margin. Signs are counted likewise. A percentage is null where the mean size is within the margin. Agreement between methods doesn't show that they're right.", "quantities": [{"quantity": "the threshold at 0 K of dissociative attachment, with the electron on what is lost, in eV", "methods_and_checks": ["A threshold is the least energy that an electron has to bring for the parts at rest, with no barrier or resonance calculated, and a negative one means that the step gives out energy. Single points in PySCF, in a triple-zeta basis with diffuse functions (quadruple zeta for CCSD(T)), on ωB97X-D3(BJ) structures, with a shared spin–orbit shift and, unless the value is vertical, zero-point energy. A member may never have been made. Each ion has the lowest form that any start reached. Other isomers weren't searched for, and may lie lower. Thresholds of attachment aren't checked against measurements."], "members": [{"member": "e⁻ + YH3 → YH2 + H⁻ (X = H)", "ωB97M-V": 2.35, "PBE0-D3(BJ)": 2.31, "r²SCAN-D4": 2.25, "B2GP-PLYP-D3(BJ)": 2.45, "CCSD(T)": 2.37}, {"member": "e⁻ + YH2(NH2) → YH(NH2) + H⁻ (X = NH2, amido)", "ωB97M-V": 2.39, "PBE0-D3(BJ)": 2.32, "r²SCAN-D4": 2.29, "B2GP-PLYP-D3(BJ)": 2.45, "CCSD(T)": 2.36}, {"member": "e⁻ + YH2(OH) → YH(OH) + H⁻ (X = OH, hydroxo)", "ωB97M-V": 2.33, "PBE0-D3(BJ)": 2.26, "r²SCAN-D4": 2.2, "B2GP-PLYP-D3(BJ)": 2.4, "CCSD(T)": 2.31}], "agreement": {"margin": 0.05, "all methods": {"on_each_member's_sign": {"agree": 3, "disagree": 0}, "on_each_pair's_order": {"agree": 0, "disagree": 0, "too_close_to_tell": 3}}, "PBE0-D3(BJ) against ωB97M-V": {"on_each_member's_sign": {"agree": 3, "disagree": 0}, "on_each_pair's_order": {"agree": 1, "disagree": 0, "too_close_to_tell": 2}, "mean_difference": -0.06, "mean_absolute_difference_as_percent_of_the_mean_size": 2.5, "mean_absolute_difference_in_changes_between_members_as_percent_of_their_mean_size": null}, "r²SCAN-D4 against ωB97M-V": {"on_each_member's_sign": {"agree": 3, "disagree": 0}, "on_each_pair's_order": {"agree": 1, "disagree": 0, "too_close_to_tell": 2}, "mean_difference": -0.11, "mean_absolute_difference_as_percent_of_the_mean_size": 4.7, "mean_absolute_difference_in_changes_between_members_as_percent_of_their_mean_size": null}, "B2GP-PLYP-D3(BJ) against ωB97M-V": {"on_each_member's_sign": {"agree": 3, "disagree": 0}, "on_each_pair's_order": {"agree": 0, "disagree": 0, "too_close_to_tell": 3}, "mean_difference": 0.0767, "mean_absolute_difference_as_percent_of_the_mean_size": 3.3, "mean_absolute_difference_in_changes_between_members_as_percent_of_their_mean_size": null}, "CCSD(T) against ωB97M-V": {"on_each_member's_sign": {"agree": 3, "disagree": 0}, "on_each_pair's_order": {"agree": 0, "disagree": 0, "too_close_to_tell": 3}, "mean_difference": -0.01, "mean_absolute_difference_as_percent_of_the_mean_size": 1.0, "mean_absolute_difference_in_changes_between_members_as_percent_of_their_mean_size": null}}}, {"quantity": "the threshold at 0 K of dissociative ionisation, in eV", "methods_and_checks": ["A threshold is the least energy that an electron has to bring for the parts at rest, with no barrier or resonance calculated, and a negative one means that the step gives out energy. Single points in PySCF, in a triple-zeta basis with diffuse functions (quadruple zeta for CCSD(T)), on ωB97X-D3(BJ) structures, with a shared spin–orbit shift and, unless the value is vertical, zero-point energy. A member may never have been made. Each ion has the lowest form that any start reached. Other isomers weren't searched for, and may lie lower. The check that follows covers only the members that are marked as within it. On 16 measured thresholds of dissociative ionisation (of halomethanes, three hydrides and three carbonyls), ωB97M-V is off by a mean of 0.25 eV (2.1%), which passes the limit of 3% that was set beforehand, as do its trends."], "members": [{"member": "e⁻ + YH3 → YH2⁺ + H + 2 e⁻ (X = H)", "ωB97M-V": 9.26, "PBE0-D3(BJ)": 9.11, "r²SCAN-D4": 9.16, "B2GP-PLYP-D3(BJ)": 9.16, "CCSD(T)": 9.29}, {"member": "e⁻ + YH2(NH2) → YH(NH2)⁺ + H + 2 e⁻ (X = NH2, amido)", "ωB97M-V": 8.86, "PBE0-D3(BJ)": 8.67, "r²SCAN-D4": 8.7, "B2GP-PLYP-D3(BJ)": 8.74, "CCSD(T)": 8.88}, {"member": "e⁻ + YH2(OH) → YH(OH)⁺ + H + 2 e⁻ (X = OH, hydroxo)", "ωB97M-V": 8.9, "PBE0-D3(BJ)": 8.72, "r²SCAN-D4": 8.74, "B2GP-PLYP-D3(BJ)": 8.8, "CCSD(T)": 8.93}], "agreement": {"margin": 0.05, "all methods": {"on_each_member's_sign": {"agree": 3, "disagree": 0}, "on_each_pair's_order": {"agree": 2, "disagree": 0, "too_close_to_tell": 1}}, "PBE0-D3(BJ) against ωB97M-V": {"on_each_member's_sign": {"agree": 3, "disagree": 0}, "on_each_pair's_order": {"agree": 2, "disagree": 0, "too_close_to_tell": 1}, "mean_difference": -0.173, "mean_absolute_difference_as_percent_of_the_mean_size": 1.9, "mean_absolute_difference_in_changes_between_members_as_percent_of_their_mean_size": 10.0}, "r²SCAN-D4 against ωB97M-V": {"on_each_member's_sign": {"agree": 3, "disagree": 0}, "on_each_pair's_order": {"agree": 2, "disagree": 0, "too_close_to_tell": 1}, "mean_difference": -0.14, "mean_absolute_difference_as_percent_of_the_mean_size": 1.6, "mean_absolute_difference_in_changes_between_members_as_percent_of_their_mean_size": 15.0}, "B2GP-PLYP-D3(BJ) against ωB97M-V": {"on_each_member's_sign": {"agree": 3, "disagree": 0}, "on_each_pair's_order": {"agree": 2, "disagree": 0, "too_close_to_tell": 1}, "mean_difference": -0.107, "mean_absolute_difference_as_percent_of_the_mean_size": 1.2, "mean_absolute_difference_in_changes_between_members_as_percent_of_their_mean_size": 5.0}, "CCSD(T) against ωB97M-V": {"on_each_member's_sign": {"agree": 3, "disagree": 0}, "on_each_pair's_order": {"agree": 2, "disagree": 0, "too_close_to_tell": 1}, "mean_difference": 0.0267, "mean_absolute_difference_as_percent_of_the_mean_size": 0.3, "mean_absolute_difference_in_changes_between_members_as_percent_of_their_mean_size": 2.5}}}, {"quantity": "the threshold at 0 K of dissociative attachment, with the electron on what remains, in eV", "methods_and_checks": ["A threshold is the least energy that an electron has to bring for the parts at rest, with no barrier or resonance calculated, and a negative one means that the step gives out energy. Single points in PySCF, in a triple-zeta basis with diffuse functions (quadruple zeta for CCSD(T)), on ωB97X-D3(BJ) structures, with a shared spin–orbit shift and, unless the value is vertical, zero-point energy. A member may never have been made. Each ion has the lowest form that any start reached. Other isomers weren't searched for, and may lie lower. Thresholds of attachment aren't checked against measurements."], "members": [{"member": "e⁻ + YH3 → YH2⁻ + H (X = H)", "note": "In the reference determinant of CCSD(T), YH2⁻ is a mixture of spins (⟨S²⟩ is 0.41, against 0.00 for a pure singlet), which makes CCSD(T) less sure.", "ωB97M-V": 2.3, "PBE0-D3(BJ)": 2.13, "r²SCAN-D4": 2.06, "B2GP-PLYP-D3(BJ)": 2.14, "CCSD(T)": 2.04}, {"member": "e⁻ + YH2(NH2) → YH(NH2)⁻ + H (X = NH2, amido)", "ωB97M-V": 2.39, "PBE0-D3(BJ)": 2.21, "r²SCAN-D4": 2.35, "B2GP-PLYP-D3(BJ)": 2.2, "CCSD(T)": 2.1}, {"member": "e⁻ + YH2(OH) → YH(OH)⁻ + H (X = OH, hydroxo)", "ωB97M-V": 2.32, "PBE0-D3(BJ)": 2.13, "r²SCAN-D4": 2.25, "B2GP-PLYP-D3(BJ)": 2.14, "CCSD(T)": 2.05}], "agreement": {"margin": 0.05, "all methods": {"on_each_member's_sign": {"agree": 3, "disagree": 0}, "on_each_pair's_order": {"agree": 1, "disagree": 0, "too_close_to_tell": 2}}, "PBE0-D3(BJ) against ωB97M-V": {"on_each_member's_sign": {"agree": 3, "disagree": 0}, "on_each_pair's_order": {"agree": 2, "disagree": 0, "too_close_to_tell": 1}, "mean_difference": -0.18, "mean_absolute_difference_as_percent_of_the_mean_size": 7.7, "mean_absolute_difference_in_changes_between_members_as_percent_of_their_mean_size": 22.2}, "r²SCAN-D4 against ωB97M-V": {"on_each_member's_sign": {"agree": 3, "disagree": 0}, "on_each_pair's_order": {"agree": 2, "disagree": 0, "too_close_to_tell": 1}, "mean_difference": -0.117, "mean_absolute_difference_as_percent_of_the_mean_size": 5.0, "mean_absolute_difference_in_changes_between_members_as_percent_of_their_mean_size": 222.2}, "B2GP-PLYP-D3(BJ) against ωB97M-V": {"on_each_member's_sign": {"agree": 3, "disagree": 0}, "on_each_pair's_order": {"agree": 2, "disagree": 0, "too_close_to_tell": 1}, "mean_difference": -0.177, "mean_absolute_difference_as_percent_of_the_mean_size": 7.6, "mean_absolute_difference_in_changes_between_members_as_percent_of_their_mean_size": 33.3}, "CCSD(T) against ωB97M-V": {"on_each_member's_sign": {"agree": 3, "disagree": 0}, "on_each_pair's_order": {"agree": 1, "disagree": 0, "too_close_to_tell": 2}, "mean_difference": -0.273, "mean_absolute_difference_as_percent_of_the_mean_size": 11.7, "mean_absolute_difference_in_changes_between_members_as_percent_of_their_mean_size": 33.3}}}]}